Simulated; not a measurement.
{"formula": "Ag4Al7", "space_group": "Cm", "property": "plasma frequency and Fermi velocity", "method": {"name": "r²SCAN", "program": "The DFT code and BoltzTraP2 26.3.1", "known_error": "In our tests on 28 metals, its plasma frequencies missed the measured ones by 13% in the median and were mostly too high, most of all in the magnets Fe and FeSn, at 1.7 and 2.6 times the measured."}, "notes": ["BoltzTraP2 interpolated the bands from 2570 irreducible k-points. The sums over the Fermi surface are at 300 K, without spin–orbit coupling. The plasma frequency is Drude's, unscreened. All electrons are taken to have one mean free path λ, which isn't calculated. Correlations that make electrons heavier are left out."], "values": {"plasma_frequency_eV": 7.18, "rms_fermi_velocity_1e5_m_per_s": 10.4, "resistivity_times_mean_free_path_1e-16_ohm_m2": 10.4, "lowest_plasma_frequency_eV": 6.49, "highest_plasma_frequency_eV": 7.9, "resistivity_times_mean_free_path_along_best_axis_1e-16_ohm_m2": 8.82, "resistivity_times_mean_free_path_along_worst_axis_1e-16_ohm_m2": 12.1}, "structure": {"cell": {"a": 14.279, "b": 3.987, "c": 6.543, "beta": 103.55}, "sites": [["Ag", "2a", 0, 0, 0], ["Ag", "2a", 0.0853, 0, 0.4497], ["Ag", "2a", 0.1857, 0, 0.9055], ["Ag", "2a", 0.7299, 0, 0.6152], ["Al", "2a", 0.2725, 0, 0.3506], ["Al", "2a", 0.3656, 0, 0.8112], ["Al", "2a", 0.4529, 0, 0.2675], ["Al", "2a", 0.5475, 0, 0.7252], ["Al", "2a", 0.6368, 0, 0.1744], ["Al", "2a", 0.8175, 0, 0.0763], ["Al", "2a", 0.9087, 0, 0.5401]], "relaxed_in": "r²SCAN", "starting_structure": "a calculated one from the Alexandria database"}, "ground_state": {"method": "r²SCAN", "program": "dft", "energy_above_hull_meV_per_atom": 61, "magnetic_order": "none"}, "notes_on_the_results": {"notes": ["The plasma frequency is 7.90 eV along b, 7.08 at 8° from the normal to the ab plane and 6.49 at 8° from a, with a root mean square of 7.18. On their own k-mesh, these sums have 0.30 states per eV and atom at the Fermi level.", "The resistivity times λ is 8.82 × 10⁻¹⁶ Ω m² along b, 10.8 at 14° from the normal to the ab plane and 12.1 at 14° from a, with a harmonic mean of 10.4.", "The remaining notes are on the crystal's structure and ground state.", "Another structure of this formula, one from Alexandria in space group C2/m, lies 45 meV per atom below the crystal."]}, "run_times": {"this_property": ["r²SCAN single point with band energies, 9 runs (11 atoms, 240 k-points): from 13 s (bands at 320 k-points) to 66 s (bands at 856 k-points) on 16 vCPUs, summing to 4.5 min.", "BoltzTraP2, band interpolation and Boltzmann transport, 4 runs (11 atoms, 7 bands): from 10 s (313 irreducible k-points) to 49 s (2,570 irreducible k-points) on 4 vCPUs (AMD EPYC), summing to 88 s.", "Together these used 78 vCPU-minutes."]}}